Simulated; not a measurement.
{"formula": "Ag2O3", "space_group": "Fdd2", "property": "lattice thermal conductivity", "of": {"temperature_K": 600}, "method": {"name": "the phonons' Boltzmann equation with three-phonon, four-phonon and isotope scattering, and wave-like tunnelling between branches, on forces from r²SCAN", "program": "The DFT code, phono3py 4.13 and FourPhonon 1.3, with our own scripts for the force constants", "known_error": "In our test of r²SCAN near 300 K on 44 crystals that are bonded in three dimensions, it lay typically 13% above single crystals' measured values and 50% above polycrystals', and one in ten was off by a factor of 2."}, "notes": ["The conductivity is a mean over directions, for the perfect lattice as it is at 0 K, whether or not that survives to this temperature.", "The force constants were fitted to the forces in 142 randomly displaced supercells, with Born charges found by perturbation theory with r²SCAN.", "The strongest bonds set the cubic forces' share, which says little of a loosely held atom.", "The carriers' medians are weighted by the heat that each mode carries, and that of the free path needn't be the product of the other two. These medians follow whichever modes still carry the heat, so more scattering can raise them.", "The carriers' speed along a direction is only its part that way, and the figures that name no direction are of the mean.", "Branches are counted from the lowest at each wavevector.", "The phonons' mesh has 780 wavevectors, and a listed mode's share of the heat is that of all its equivalent wavevectors together. The modes nearest Γ also stand for the longer waves that the mesh misses, so their shares, and those of the lowest frequencies, depend on the mesh.", "Tunnelling between branches is in the conductivity, and is left out of the shares of the heat and of the medians. Tunnelling isn't calculated again for any figure in grains, with one isotope or without four-phonon scattering.", "The grains' walls are taken to scatter every phonon.", "Wavevectors q are in the reciprocal axes of the conventional cell.", "The remaining notes are on the crystal's structure and ground state.", "In our tests on oxides and fluorides of Cu or Ag that is beyond divalent, the gap in r²SCAN was typically 45 to 65% narrower than HSE06's, which may itself be too wide."], "values": {"conductivity_W_per_m_K": 10, "conductivity_by_axis_W_per_m_K": {"a": 15, "b": 11, "c": 5.7}, "isotopically_pure_conductivity_W_per_m_K": 10, "conductivity_in_100_nm_grains_W_per_m_K": 6.8, "lattice_thermal_diffusivity_mm2_per_s": 3.4, "isochoric_heat_capacity_MJ_per_m3_K": 3.09, "heat_carriers": {"median_free_path_nm": 36, "median_speed_km_per_s": 2.5, "median_lifetime_ps": 14, "percent_of_heat_capacity_that_carries_half_the_heat": 1.8}, "heat_carriers_along_the_best_direction": {"median_speed_km_per_s": 2.0, "median_lifetime_ps": 12, "percent_of_heat_capacity_that_carries_half_the_heat": 1.7}, "heat_carriers_along_the_worst_direction": {"median_speed_km_per_s": 1.5, "median_lifetime_ps": 14, "percent_of_heat_capacity_that_carries_half_the_heat": 0.97}, "frequency_below_which_heat_is_carried_cm-1": {"50%": 69, "90%": 138}, "percent_of_heat_by_frequency_cm-1": {"0 to 40": 19, "40 to 60": 22, "60 to 80": 18, "80 to 100": 15, "100 to 120": 11, "120 to 140": 5, "140 to 160": 3, "160 to 180": 2, "over 180": 5}, "percent_of_heat_by_branch": {"1": 22, "2": 25, "3": 27, "4": 10, "5": 4, "6": 1, "7 to 30": 11}, "modes_that_carry_the_most_heat": [{"branch": 3, "at": "q = (0, 1/3, 0)", "equivalent_wavevectors": 2, "frequency_cm-1": 46, "speed_km_per_s": 5.2, "lifetime_ps": 51, "percent_of_heat": 2.6}, {"branch": 3, "at": "q = (1/5, 1/3, 1/13)", "equivalent_wavevectors": 8, "frequency_cm-1": 62, "speed_km_per_s": 4.7, "lifetime_ps": 19, "percent_of_heat": 2.0}, {"branch": 3, "at": "q = (1/5, 0, 0)", "equivalent_wavevectors": 2, "frequency_cm-1": 33, "speed_km_per_s": 5.2, "lifetime_ps": 56, "percent_of_heat": 1.9}, {"branch": 3, "at": "q = (1/5, 1/3, 0)", "equivalent_wavevectors": 4, "frequency_cm-1": 56, "speed_km_per_s": 5.1, "lifetime_ps": 26, "percent_of_heat": 1.9}, {"branch": 3, "at": "q = (0, 1/3, 1/13)", "equivalent_wavevectors": 4, "frequency_cm-1": 55, "speed_km_per_s": 4.8, "lifetime_ps": 28, "percent_of_heat": 1.8}, {"branch": 2, "at": "q = (1/5, 1/3, 1/13)", "equivalent_wavevectors": 8, "frequency_cm-1": 36, "speed_km_per_s": 2.9, "lifetime_ps": 42, "percent_of_heat": 1.7}, {"branch": 2, "at": "q = (1/5, 1/3, 0)", "equivalent_wavevectors": 4, "frequency_cm-1": 32, "speed_km_per_s": 3.0, "lifetime_ps": 57, "percent_of_heat": 1.5}, {"branch": 3, "at": "q = (1/5, 0, 1/13)", "equivalent_wavevectors": 4, "frequency_cm-1": 41, "speed_km_per_s": 4.6, "lifetime_ps": 29, "percent_of_heat": 1.4}], "heat_capacity_weighted_anharmonic_linewidth_percent_of_frequency": 1.3, "cubic_forces_at_classical_thermal_displacements_percent_of_harmonic": 22, "four_phonon_percent_of_heat_carrying_phonons_scattering": 12, "tunnelling_percent_of_conductivity": 4}, "structure": {"cell": {"a": 10.495, "b": 12.902, "c": 3.695}, "sites": [["Ag", "16b", 0.1175, 0.2035, 0], ["O", "8a", 0, 0, 0.0864], ["O", "16b", 0.0173, 0.3323, 0.1199]], "relaxed_in": "r²SCAN", "starting_structure": "a measured one from the Crystallography Open Database"}, "ground_state": {"method": "r²SCAN", "program": "dft", "energy_above_hull_meV_per_atom": 86, "magnetic_order": "none"}, "notes_on_the_results": {"notes": ["The conductivity would be 13% higher without four-phonon scattering, and 4% higher in the relaxation-time approximation.", "Our own correction for the longest sound waves, which phono3py's mesh samples poorly, gives 10% of the conductivity.", "A separate calculation of its harmonic spectrum, by frozen waves, found no imaginary mode at its own wavevectors."]}, "run_times": {"this_property": ["Drawing of randomly displaced supercells: 2 s on 4 vCPUs (AMD EPYC).", "r²SCAN single point, 90 runs: from 7 s (50 atoms, 9 k-points) to 26 s (50 atoms, 3×3×3 k-mesh) on 16 vCPUs (AMD EPYC), summing to 17 min.", "r²SCAN single point, 56 runs: from 9 s (30 atoms, 12 k-points) to 56 s (50 atoms, 2×2×2 k-mesh) on 4 vCPUs (AMD EPYC), summing to 20 min.", "r²SCAN DFPT permittivity and Born charges with their ground state (10 atoms, 192 k-points, 192-point k-mesh for the density and further k-points of its own for the field's response): 16 s on 16 vCPUs (AMD EPYC).", "phono3py and FourPhonon, phonon Boltzmann transport with three-phonon scattering and randomly sampled four-phonon processes, after a fit of force constants to given forces (10 atoms, 780 three-phonon q-points): 3.0 min on 16 vCPUs (AMD EPYC).", "Together these used 6.7 vCPU-hours."]}}